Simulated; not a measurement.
{"formula": "C", "crystal": "diamond", "space_group": "Fd-3m", "property": "how much a point defect lowers the lattice thermal conductivity", "of": {"defect": "Ru on C's site", "site": "8a (0.125, 0.125, 0.125)", "charge": 1, "unpaired_electrons": 1, "guest's_distance_from_that_site_in_r²SCAN_Å": 0.01, "masses_amu": {"Ru": 101.1, "C": 12.0}, "1e20_per_cm3_as_percent_of_the_atoms": 0.056}, "series": ["Defects on C's site in diamond, at a charge of +1, as scatterers of heat", "Ru on C's site in diamond, at each charge, as a scatterer of heat", "Ru on C's site in different crystals, at a charge of +1, as a scatterer of heat"], "method": {"programs": "VASP 6.6.1 for the forces, phono3py 4.13 for three-phonon scattering and the Boltzmann equation, FourPhonon 1.3 for four-phonon scattering, and our own scripts for the sum over the three lowest branches, isotope scattering (by Tamura's formula), relaxations, force constants and T-matrix", "steps": ["The defect's spin and starting structure were taken from a separate search of ours in VASP, among several structures. By that search's energies in r²SCAN, set against HSE06's band edges, this is its stable charge for Fermi levels from 0 to 0.35 eV above the valence-band top, in a gap of 5.3 eV.", "It was relaxed in r²SCAN in supercells of 64 and 216 sites, and from r²SCAN's structure in HSE06 and in PBEsol in 64, each at that method's own lattice constants, in a uniform background charge, with its spin held. Since one k-point can distort a defect in the small supercell, r²SCAN relaxed it there with 4 symmetric ones, and the force that one alone then leaves was taken out of the other two methods' relaxations. Its distances and stretching constants are given for the large supercell in r²SCAN, and for the small one in the other two.", "In each of those, force constants were calculated for the guest and its first neighbours, and for any far-moved or spin-bearing atoms and their neighbours, by moves of ±0.02 Å, with symmetry used for equivalent atoms. In r²SCAN's small supercell that was done for the nearest 17 atoms, out to about the second neighbours, and every method takes the outer ones' part from there. HSE06 and PBEsol take the change from the small supercell to the large one from r²SCAN. Further out, to about 7 Å, the change in the force constants comes from the defect's strain and the pure crystal's third-order constants.", "Each phonon's rate of scattering is the T-matrix's, which holds to all orders for one defect in an endless crystal (after Mingo and others, 2010). It's averaged over the defect's orientations, multiplied by the concentration, and added to the phonon's other rates. A rate that is given for a frequency is a weighted mean over the phonons within about 12% of it, each scaled to it as the fourth power (or within about 20% and as the square, for the pure crystal's). So near a sharp resonance it can be far from the rate at that very frequency. Mass and bonds interfere, so their separate parts don't add up to the whole. A resonance here is a frequency at which one scattering channel's phase shift rises through an odd multiple of π/2, where that channel scatters as strongly as it can. It may be sharp or very broad, and is counted only if the shift goes on by at least 0.1π before it falls back. The shifts are found with the crystal's spectrum smoothed over about 0.2% of its highest frequency, so a resonance that needs a sharper feature of that spectrum, such as a flat band's edge, isn't counted. In 200 tests on coarser grids of frequencies and wavevectors, 96% gave the same result within 3%. In the others the lowest resonance moved by up to 60%, or was found on only one grid.", "The pure crystal was relaxed in each method, at 0 K and with no thermal expansion. HSE06's was relaxed in r²SCAN with the hybrid's change in the forces and stress added, as found in a supercell of 64 atoms.", "Its harmonic force constants come from moving each atom by ±0.02 Å, in r²SCAN in a supercell of 216 atoms. HSE06's and PBEsol's are those, plus the method's own difference from r²SCAN in 64 atoms. Each supercell has one k-point, away from Γ, and a cutoff of 420 eV.", "Its third- and fourth-order constants were fitted to the forces in small, randomly shaken supercells, in r²SCAN and in PBEsol. HSE06 has no fit of its own. It takes r²SCAN's, with the third order multiplied by 1.06, the ratio of the two methods' cubic forces in one shaken supercell.", "The conductivity is the lattice's alone, with three-phonon, four-phonon and natural isotope scattering, and is a mean over directions unless one is named. Relaxation times were summed over a mesh of 29,791 wavevectors, except in the three lowest branches, which our own script summed over 6,000 distinct ones that crowd towards Γ. There the three- and four-phonon rates are interpolated, with the three-phonon ones near Γ calculated on meshes two and four times as fine. For longer waves than were calculated, both are taken to fall as the square of the frequency. What the full solution of the Boltzmann equation adds to the relaxation times' result was taken from a mesh of 9,261 wavevectors, and the tunnelling between branches was added."], "known_error": "This method missed our pass mark against measurements at 300 K. For 11 impurities that give few free carriers, r²SCAN's added thermal resistivity is typically off by a factor of 1.6, either way, where the mark was 1.5. The worst three are off by 2.5 to 3, and the conductivity itself typically by 22%. Of 21 pairs of their samples that differ clearly, 15 are in the right order. A twelfth impurity gave no result. It's much worse for dopants that give free carriers. For five in Si, 3C-SiC and GaN, the measured added resistivity is typically four times r²SCAN's, and can be far more, probably because the carriers' own scattering is left out. So these values aren't those of a crystal with that many free carriers. The change in the force constants is cut off beyond the nearest atoms, in every method alike. Against r²SCAN's own forces for a frozen sound wave, on ten dopants, that put the bonds' part of the scattering off by about 10% in the middle of the acoustic band, and by a typical factor of 1.5 (2.7 at worst) at the lowest frequencies tested, either way. Against published calculations of 12 defects, r²SCAN's added resistivity is within 40% for nine. For three shallow dopants it's about two to four times smaller than theirs, which we haven't explained."}, "results": {"r²SCAN": {"mean_conductivity_at_300_K_without_free_carriers_W_per_m_K": {"pure": 2250, "1e17 per cm³": 2230, "1e18 per cm³": 2070, "1e19 per cm³": 1390, "1e20 per cm³": 461, "1e21 per cm³": 114}, "defects_per_cm3_that_lower_it_by": {"a tenth": 1.3e+18, "half": 1.8e+19}, "with_1e20_defects_per_cm3": {"fall_at_300_K_percent": 80, "added_thermal_resistivity_at_300_K_m_K_per_kW": 1.7, "conductivity_at_300_K_with_part_of_the_scattering_W_per_m_K": {"the change of mass alone": 527, "the change of the bonds alone": 638}, "other_conductivities_W_per_m_K": {"at 200 K": {"pure": 4770, "with_defects": 605}, "at 400 K": {"pure": 1540, "with_defects": 436}, "at 600 K": {"pure": 964, "with_defects": 395}, "with boundaries that limit free paths to 20 nm, at 300 K": {"pure": 77.9, "with_defects": 62.0}, "with boundaries that limit free paths to 100 nm, at 300 K": {"pure": 314, "with_defects": 164}, "with boundaries that limit free paths to 1000 nm, at 300 K": {"pure": 1220, "with_defects": 296}}, "below_which_half_of_the_heat_is_carried_by_relaxation_times_at_300_K": {"frequency_THz": {"pure": 14}, "free_path_nm": {"pure": 500}}, "mean_scattering_rates_of_phonons_at_300_K_per_ns": {"4 THz": {"by_the_defects": 11, "by_their_mass_alone": 3.8, "by_their_bonds_alone": 0.63, "in_the_pure_crystal": 4.3}, "6 THz": {"by_the_defects": 1100, "by_their_mass_alone": 50, "by_their_bonds_alone": 3.7, "in_the_pure_crystal": 8.7}, "8 THz": {"by_the_defects": 68, "by_their_mass_alone": 750, "by_their_bonds_alone": 16, "in_the_pure_crystal": 13}, "12 THz": {"by_the_defects": 80, "by_their_mass_alone": 130, "by_their_bonds_alone": 220, "in_the_pure_crystal": 19}, "16 THz": {"by_the_defects": 140, "by_their_mass_alone": 63, "by_their_bonds_alone": 170, "in_the_pure_crystal": 21}, "24 THz": {"by_the_defects": 120, "by_their_mass_alone": 76, "by_their_bonds_alone": 110, "in_the_pure_crystal": 40}}}, "lowest_resonance": {"frequency_THz": 5.7}, "the_guest's_neighbours": [{"to": "4 C", "distance_Å": 1.83, "stretching_constant_eV_per_Å2": 30.1}], "C's_neighbours_in_the_pure_crystal": [{"to": "4 C", "distance_Å": 1.54, "stretching_constant_eV_per_Å2": 13.8}], "principal_stiffnesses_against_moving_that_atom_alone_eV_per_Å2": {"Ru": [41.3, 42.6, 47.2], "C in the pure crystal": [46.2, 46.2, 46.2]}}, "HSE06": {"no_result": "No steady minimum was found in HSE06, in the small supercell. The last of the 3 structures whose force constants were calculated had another state of the electrons when it was calculated again from fresh orbitals. "}, "PBEsol": {"no_result": "Relaxed in PBEsol, in the small supercell, its highest filled level reaches the lowest empty one of that spin. Its vibrations would then mix those levels, which force constants don't describe."}}, "agreement": "Fewer than two methods gave a result, so there's nothing to compare.", "structure": {"host": {"cell_in_Å": {"r²SCAN": {"a": 3.561}, "HSE06": {"a": 3.543}, "PBEsol": {"a": 3.555}}, "sites_in_r²SCAN": [["C", "8a", 0.125, 0.125, 0.125]], "origin_choice": 2, "starting_structure": "a measured one from the Crystallography Open Database"}, "the_guest's_place_in_r²SCAN_as_fractions_of_the_cell": [0.126, 0.122, 0.124], "nearby_atoms_in_r²SCAN_in_Å_from_the_guest_with_x_along_a_and_y_in_the_plane_of_a_and_b": [["Ru", 0.0, 0.0, 0.0], ["C", 1.05, -1.06, 1.06], ["C", 1.04, 1.08, -1.04], ["C", -1.05, 1.07, 1.05], ["C", -1.06, -1.06, -1.05], ["C", 1.81, 0.02, -1.81], ["C", -1.82, 0.02, 1.82], ["C", -1.82, 0.0, -1.81], ["C", 1.81, 0.0, 1.82], ["C", -0.02, -1.82, -1.82], ["C", -1.83, -1.82, -0.01], ["C", 0.01, -1.82, 1.83], ["C", 1.82, -1.82, 0.02], ["C", 1.82, 1.84, -0.01], ["C", 0.01, 1.84, -1.82], ["C", -0.02, 1.84, 1.83], ["C", -1.83, 1.84, 0.02]]}, "notes": {"on all the methods": ["These values are for this defect alone, spread at random, with no clusters or precipitates. The higher concentrations may be far more than the crystal can dissolve.", "A charged defect comes with free carriers or with other defects that balance its charge, and their own scattering is left out, as is any heat that carriers conduct. For a shallow dopant, the free carriers can scatter more than the dopant does.", "Scattering by the defect's spin, or by its hopping between equivalent distortions, is left out.", "Spin–orbit coupling is left out.", "In r²SCAN, the added resistivity at 1e20 per cm³ changes by 1.2% without the finest mesh of wavevectors, by relaxation times, and by 0.52% if the second neighbours' own force constants come from the strain alone.", "The pure crystal's own force constants and scattering rates were calculated once beforehand, in 65 core-hours, which the runs below leave out.", "VASP prints its BRMIX warning once in a charged cell's first, rough run, since that starts from neutral atoms' density. That one is harmless."], "on r²SCAN": ["Its highest filled level lies only 0.20 eV below the lowest empty one of that spin. The force constants are sensitive to that gap, and phonons may also scatter by exciting the electrons, which is left out."]}, "run_times": ["r²SCAN relaxation in VASP, 2 runs (64 to 216 atoms): 334 to 806 s each on 32 vCPUs (AMD EPYC, Intel Xeon).", "r²SCAN relaxation in VASP (64 atoms): 50 s on 16 vCPUs (AMD EPYC).", "r²SCAN force constants in VASP, 3 runs (64 atoms): 179 to 3,690 s each on 16 vCPUs (AMD EPYC, Intel Xeon).", "the change in the force constants, and the supercell's stability, 3 runs: 1 to 3 s each on 4 vCPUs (AMD EPYC).", "r²SCAN force constants in VASP, 3 runs (216 atoms): 1,064 to 1,675 s each on 32 vCPUs (AMD EPYC).", "the T-matrix, and the Boltzmann equation in phono3py: 446 s on 16 vCPUs (AMD EPYC).", "the scattering's phase shifts, for any resonances: 104 s on 16 vCPUs (AMD EPYC).", "HSE06 relaxation in VASP, 2 runs (64 atoms): 198 to 236 s each on 16 vCPUs (AMD EPYC, Intel Xeon).", "HSE06 single point, with the orbitals' phases, in VASP, 2 runs (64 atoms): 431 to 645 s each on 16 vCPUs (AMD EPYC).", "HSE06 force constants in VASP, 2 runs (64 atoms): 5,275 to 7,717 s each on 16 vCPUs (AMD EPYC, Intel Xeon).", "PBEsol relaxation in VASP, 2 runs (64 atoms): 282 to 340 s each on 16 vCPUs (AMD EPYC)."]}